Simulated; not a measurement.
{"formula": "Y2MgZn16", "space_group": "R3m", "property": "Bader charges", "method": {"name": "r²SCAN, with Bader's analysis of the density", "program": "our DFT code", "known_error": "In our tests on over 100 crystals, our DFT code's and VASP's mean charges of an element differed by 0.01 e in the median, and by about 0.3 e at most, in perchlorates, where our DFT code's match a calculation with all the electrons."}, "notes": ["Sites are numbered by element in the order of the structure's list, and are given only where an element's atoms differ by 0.05 e or more.", "A Bader charge is not an oxidation state: in a salt it's usually smaller, and in an alloy it also counts how the atoms share the space.", "Our own script averages the atoms' charges, and gives any maximum of the density on a bond between two like atoms of a non-metal or metalloid to those atoms.", "Electrons between the atoms, as in an electride, count as an atom's unless the density has a maximum there."], "structure": {"cell": {"a": 8.909, "c": 13.048}, "sites": [["Y", "3a", 0, 0, 0], ["Y", "3a", 0, 0, 0.3218], ["Mg", "3a", 0, 0, 0.5677], ["Zn", "3a", 0, 0, 0.7717], ["Zn", "9b", 0.1625, 0.8375, 0.1468], ["Zn", "9b", 0.1684, 0.8316, 0.4945], ["Zn", "9b", 0.1716, 0.8284, 0.8412], ["Zn", "18c", 0.0001, 0.2972, 0.6614]], "relaxed_in": "r²SCAN", "starting_structure": "a calculated one from the Alexandria database"}, "values": {"mean_charges_e": {"Y": 1.61, "Mg": 1.53, "Zn": -0.3}, "charges_of_unlike_sites_e": {"Zn1": -0.37, "Zn2": -0.38, "Zn3": -0.31, "Zn4": -0.23, "Zn5": -0.27}, "mean_basin_volumes_Å3": {"Y": 16.6, "Mg": 6.0, "Zn": 16.2}}, "ground_state": {"method": "r²SCAN", "program": "our DFT code", "energy_above_hull_meV_per_atom": 3, "magnetic_order": "none"}, "run_times": {"this_property": ["Our DFT code, r²SCAN single point with Bader charges (19 atoms, 400 k-points): 35 s on 16 vCPUs (AMD EPYC)."]}}